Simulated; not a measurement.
{"formula": "Sc2RhCuGa4", "space_group": "Amm2", "property": "relaxed structure and formation energy", "method": {"name": "r²SCAN", "program": "dft", "known_error": "On alloys and other crystals with few anions or none in our tests, it missed measured formation enthalpies by 0.05 eV per atom and volumes by 1.5% on average. Its competing phases and elements may have used one too. Put on one zero, their energies agreed within 0.13 meV per atom in nine of ten, but about one magnetic run in fifty ended in another state."}, "notes": ["A learned potential took the relaxation's first steps, and DFT finished it. No distortion of lower symmetry was looked for, except any that an order of spins or orbitals brings, so the crystal may be unstable against one.", "The hull is built from a list of measured and predicted phases of these elements, in the same method. Most of those were relaxed by a learned potential and then loosely by DFT, which in a few left the potential's cell as it was.", "In our tests the cohesive energies of 22 transition metals missed by 0.4 eV per atom on average, and a compound carries its elements' errors in proportion.", "The states at the Fermi level are averaged over about 0.1 eV.", "A label such as Sc1 counts that element's sites, in the structure's order.", "The formation energy is relative to hcp Sc (ferromagnetic in r²SCAN, unlike the real metal; the moments lower that metal by about 40 meV per Sc atom), fcc Rh, fcc Cu and α-Ga.", "Our list of phases has no other structure of this formula, so none was compared."], "structure": {"cell": {"a": 6.494, "b": 4.118, "c": 9.677}, "sites": [["Sc", "2a", 0, 0, 0], ["Sc", "2b", 0.5, 0, 0.1598], ["Rh", "2a", 0, 0, 0.2842], ["Cu", "2b", 0.5, 0, 0.8738], ["Ga", "4c", 0.2032, 0, 0.7106], ["Ga", "4c", 0.3043, 0, 0.4472]], "relaxed_in": "r²SCAN", "before_relaxation": {"source": "a calculated one from the Open Quantum Materials Database", "space_group": "Amm2", "cell": {"a": 6.556, "b": 4.141, "c": 9.768}, "sites": [["Sc", "2a", 0, 0, 0], ["Sc", "2b", 0.5, 0, 0.1573], ["Rh", "2a", 0, 0, 0.2832], ["Cu", "2b", 0.5, 0, 0.8723], ["Ga", "4c", 0.2042, 0, 0.7092], ["Ga", "4c", 0.3033, 0, 0.4459]]}}, "values": {"formation_energy_eV_per_atom": -0.691, "energy_above_hull_meV_per_atom": 1, "cohesive_energy_eV_per_atom": 4.28, "band_gap_eV": 0.0, "states_at_fermi_level_per_eV_per_atom": 0.38, "unenhanced_sommerfeld_coefficient_mJ_per_K2_per_mol_of_atoms": 0.89, "density_g_per_cm3": 6.87, "volume_Å3_per_atom": 16.17, "magnetic_order": "none", "dimensions_of_bonding": 3, "is_polar": true, "nearest_neighbours_Å": {"Cu–Ga": 2.49, "Rh–Ga": 2.53, "Sc–Rh": 2.75, "Sc–Cu": 2.77}, "neighbours": {"Sc1": "3 Rh (1 at 2.75 and 2 at 2.93 Å), 10 Ga (4 at 2.90, 2 at 3.10 and 4 at 3.18 Å), 2 Cu at 3.47 Å and 2 Sc at 3.60 Å", "Sc2": "3 Cu (1 at 2.77 and 2 at 2.92 Å), 10 Ga (4 at 2.86, 2 at 3.06 and 4 at 3.18 Å), 2 Rh at 3.46 Å and 2 Sc at 3.60 Å", "Rh": "6 Ga (2 at 2.53 and 4 at 2.55 Å) and 3 Sc (1 at 2.75 and 2 at 2.93 Å)", "Cu": "6 Ga (2 at 2.49 and 4 at 2.52 Å) and 3 Sc (1 at 2.77 and 2 at 2.92 Å)", "Ga1": "1 Cu at 2.49 Å, 2 Rh at 2.55 Å, 2 Ga at 2.63 and 2.64 Å and 5 Sc (2 at 2.86, 1 at 3.10 and 2 at 3.18 Å) [2 more Ga at 3.15 Å]", "Ga2": "2 Cu at 2.52 Å, 1 Rh at 2.53 Å, 2 Ga at 2.54 and 2.63 Å and 5 Sc (2 at 2.90, 1 at 3.06 and 2 at 3.18 Å) [2 more Ga at 3.15 Å]"}, "shortest_distances_of_other_pairs_Å": {"Rh–Cu": 3.94}, "lowest_mixture_of_other_formulas": [{"formula": "Sc3RhGa5", "space_group": "P-62m", "share_of_atoms": 0.654, "formation_energy_eV_per_atom": -0.812, "structure_is_by_analogy": true}, {"formula": "Sc2Rh3Ga9", "space_group": "C2/c", "share_of_atoms": 0.159, "formation_energy_eV_per_atom": -0.7, "structure_is_from": "Alexandria"}, {"formula": "Cu5Ga", "space_group": "P-62m", "share_of_atoms": 0.15, "formation_energy_eV_per_atom": -0.075, "structure_is_by_analogy": true}, {"formula": "ScRh2Ga", "space_group": "Fm-3m", "share_of_atoms": 0.036, "formation_energy_eV_per_atom": -1.038, "structure_is_from": "the Materials Project"}], "energy_above_that_mixture_meV_per_atom": 1}, "notes_on_the_results": {"notes": ["The relaxed crystal is itself among the listed phases, one from OQMD.", "No lower state came from starting with parallel or opposed spins."]}, "run_times": {"relaxation_and_ground_state": ["The learned potential PET-MAD, first guess at the structure, which DFT may not use (8 atoms): 14 s on 4 vCPUs (AMD EPYC).", "r²SCAN single point, 8 runs (8 atoms): from 10 s (72 k-points, spin-polarised) to 40 s (750 k-points) on 4 vCPUs (AMD EPYC), summing to 3.2 min.", "r²SCAN single point, 4 runs (16 atoms, spin-polarised, light settings): from 17 s (120 k-points) to 33 s (144 k-points) on 16 vCPUs (AMD EPYC), summing to 94 s.", "r²SCAN relaxation, 2 runs (8 atoms): 15 s (288 k-points, 6 steps) and 16 s (750 k-points, 4 steps) on 16 vCPUs (AMD EPYC).", "r²SCAN single point with band energies (8 atoms, 320 k-points, bands at 301 k-points): 18 s on 16 vCPUs (AMD EPYC).", "Together these used 52 vCPU-minutes."]}}